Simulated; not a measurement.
{"formula": "CaCe3P4", "space_group": "Cmmm", "property": "magnetic ground state among collinear orders", "method": {"name": "r²SCAN", "program": "dft", "known_error": "On compounds of Ce, Yb and the actinides in our tests, it told rightly whether a magnet has a net moment or is an antiferromagnet in 29 of 41, and gave moments to 30 of 43 that have no magnetic order. Its competing phases and elements may have used any of our builds. Put on one zero, their energies agreed within 0.13 meV per atom in nine of ten, but about one magnetic run in fifty ended in another state."}, "notes": ["The moments are spins alone, and a site's is that within a sphere whose radius is about 0.4 of its atom's shortest bond.", "A label such as Ce1 counts that element's sites, in the structure's order.", "The polarisation is averaged over about 0.1 eV.", "r²SCAN leaves the 4f electron of trivalent Ce at the Fermi level, which can make an insulator a metal. A partly filled 4f shell has several states in r²SCAN, and a calculation can end in one that is up to 0.1 eV per atom above the lowest.", "r²SCAN can give a metal moments that are too large, or that the real one lacks, and can choose the wrong order.", "The moment on Ce is the spin alone, without the orbital moment, which opposes the spin and is usually larger."], "caution": "Some of these results are doubtful; see the notes after them.", "values": {"magnetic_order": "ferromagnetic", "kind_of_order_is_decided_in_this_method": false, "net_moment_μB_per_formula_unit": 1.98, "magnetisation_T": 0.11, "site_moments_μB": {"Ce1": 0.54, "Ce2": 0.76, "P1": -0.04, "P2": -0.04}, "spin_polarisation_at_fermi_level_percent": 98, "list_of_orders": [{"order": "parallel spins", "energy_meV_per_magnetic_atom": 0}, {"order": "spins opposed in half of the Ce1–Ce2 pairs at 4.16 Å, half of the Ce2–Ce2 pairs at 4.17 Å and none of the Ce1–Ce1 pairs at 4.17 Å", "energy_meV_per_magnetic_atom": 1.5}, {"order": "spins opposed in half of the Ce1–Ce2 pairs at 4.16 Å, half of the Ce2–Ce2 pairs at 4.17 Å and all of the Ce1–Ce1 pairs at 4.17 Å", "energy_meV_per_magnetic_atom": 1.8}]}, "structure": {"cell": {"a": 8.321, "b": 11.75, "c": 4.171}, "sites": [["Ca", "2a", 0, 0, 0], ["Ce", "2b", 0.5, 0, 0], ["Ce", "4f", 0.25, 0.25, 0.5], ["P", "4h", 0.2587, 0, 0.5], ["P", "4i", 0, 0.2532, 0]], "relaxed_in": "r²SCAN", "starting_structure": "a calculated one from the Alexandria database"}, "ground_state": {"method": "r²SCAN", "program": "dft", "energy_above_hull_meV_per_atom": 5}, "notes_on_the_results": {"notes": ["By their coarse meshes of k-points, the list's energies can be several meV off.", "The magnetic order is undecided, since the lowest states are too close to rank with confidence. One of them has a net moment of 0.5 μB per formula unit, and the values are for another.", "This is the lowest state found from ten collinear starts. The list's distances and energies, per Ce, are from rougher runs with fewer k-points, on the structure relaxed from parallel spins. With the full k-points, and relaxed only where that promised a gain, the best other state lies 1.8 meV per Ce higher. The list leaves out further states, from +2.0 up.", "It isn't a half-metal: the minority spin has a gap of 0.38 eV, but the Fermi level lies 0.09 eV above it."]}}